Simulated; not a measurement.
{"formula": "Sr2AgAs2", "space_group": "C2/m", "property": "relaxed structure and formation energy", "method": {"name": "r²SCAN+rVV10", "program": "dft"}, "notes": ["A learned potential took the relaxation's first steps, and DFT finished it. No distortion of lower symmetry was looked for, except any that an order of spins or orbitals brings, so the crystal may be unstable against one.", "The hull is built from a list of measured and predicted phases of these elements, in the same method. Most of those were relaxed by a learned potential and then loosely by DFT, which in a few left the potential's cell as it was.", "In our tests the cohesive energies of 22 transition metals missed by 0.4 eV per atom on average, and a compound carries its elements' errors in proportion.", "A label such as Sr1 counts that element's sites, in the structure's order.", "The formation energy is relative to fcc Sr (ferromagnetic in r²SCAN+rVV10, unlike the real metal; the moments lower that metal by about 8 meV per Sr atom), fcc Ag and grey As.", "Our list of phases has no other structure of this formula, so none was compared."], "caution": "Some of these results are doubtful; see the notes after them.", "values": {"formation_energy_eV_per_atom": -0.985, "energy_above_hull_meV_per_atom": 87, "cohesive_energy_eV_per_atom": 3.62, "band_gap_eV": 0.0, "states_at_fermi_level_per_eV_per_atom": 0.015, "unenhanced_sommerfeld_coefficient_mJ_per_K2_per_mol_of_atoms": 0.03, "density_g_per_cm3": 5.44, "volume_Å3_per_atom": 26.41, "magnetic_order": "none", "dimensions_of_bonding": 3, "is_polar": false, "nearest_neighbours_Å": {"As–As": 2.49, "Ag–As": 2.57, "Sr–As": 3.1}, "neighbours": {"Sr1": "6 As at 3.10 to 3.55 Å, 2 Ag at 3.35 Å and 1 Sr at 3.36 Å [SrAs₆ trigonal prism]", "Sr2": "7 As at 3.20 to 3.46 Å and 4 Ag (1 at 3.33, 2 at 3.35 and 1 at 3.41 Å)", "Ag": "3 As at 2.57 Å and 6 Sr (1 at 3.33, 4 at 3.35 and 1 at 3.41 Å) [AgAs₃ trigonal plane]", "As1": "1 As at 2.49 Å, 2 Ag at 2.57 Å and 6 Sr at 3.30 to 3.46 Å", "As2": "1 Ag at 2.57 Å and 7 Sr at 3.10 to 3.55 Å"}, "lowest_mixture_of_other_formulas": [{"formula": "SrAgAs", "space_group": "P6_3/mmc", "share_of_atoms": 0.6, "formation_energy_eV_per_atom": -0.923, "structure_is_from": "the Materials Project"}, {"formula": "SrAs", "space_group": "P-62m", "share_of_atoms": 0.4, "formation_energy_eV_per_atom": -1.297, "structure_is_from": "the Materials Project"}], "energy_above_that_mixture_meV_per_atom": 87}, "structure": {"cell": {"a": 11.603, "b": 4.43, "c": 11.113, "beta": 112.39}, "sites": [["Sr", "4i", 0.0859, 0, 0.4076], ["Sr", "4i", 0.3063, 0, 0.8504], ["Ag", "4i", 0.4197, 0, 0.1823], ["As", "4i", 0.0522, 0, 0.9208], ["As", "4i", 0.3338, 0, 0.3635]], "relaxed_in": "r²SCAN+rVV10", "before_relaxation": {"source": "a calculated one from the Alexandria database", "space_group": "C2/m", "cell": {"a": 11.828, "b": 4.481, "c": 11.23, "beta": 112.55}, "sites": [["Sr", "4i", 0.088, 0, 0.408], ["Sr", "4i", 0.3059, 0, 0.8496], ["Ag", "4i", 0.4196, 0, 0.1835], ["As", "4i", 0.0515, 0, 0.9203], ["As", "4i", 0.334, 0, 0.3646]]}}, "notes_on_the_results": {"notes": ["The states at the Fermi level are averaged over about 0.1 eV. The mesh of k-points doesn't resolve so few, so they and the Sommerfeld coefficient are only rough.", "Through its 6 As, Sr1 shares faces with 2 Sr, edges with 9 Sr and 2 Ag, and corners with 10 Sr (Sr–As–Sr 134 to 166°) and 3 Ag. Through its 7 As, Sr2 shares faces with 4 Sr, edges with 7 Sr and 4 Ag, and corners with 10 Sr and 4 Ag. Through its 3 As, Ag shares edges with 6 Sr, and corners with 7 Sr and 2 Ag (Ag–As–Ag 119°).", "No moments survive from a start with parallel spins.", "It has no gap, as the valence and conduction bands overlap, by at least 0.11 eV.", "Its bands, in r²SCAN+rVV10, touch or overlap only slightly, and that functional can close a real gap."], "on_the_method": {"known_error": "On compounds with a large volume per atom in our tests, it missed measured formation enthalpies by 0.06 eV per atom and volumes by 1.7% on average. Its competing phases and elements may have used any of our builds. Put on one zero, their energies agreed within 0.13 meV per atom in nine of ten, but about one magnetic run in fifty ended in another state."}}, "run_times": {"relaxation_and_ground_state": ["The learned potential PET-MAD, first guess at the structure, which DFT may not use (10 atoms): 12 s on 4 vCPUs (AMD EPYC).", "r²SCAN+rVV10 single point, 2 runs (10 atoms): 10 s (128 k-points, light settings) and 12 s (40 k-points, spin-polarised) on 4 vCPUs (AMD EPYC).", "r²SCAN+rVV10 single point, 3 runs (10 atoms): from 7 s (192 k-points) to 25 s (400 k-points) on 16 vCPUs (Intel Xeon), summing to 43 s.", "r²SCAN+rVV10 relaxation (10 atoms, 100 k-points, 6 steps): 15 s on 16 vCPUs (Intel Xeon).", "r²SCAN+rVV10 single point with band energies, 2 runs (10 atoms, 200 k-points): 8 s (bands at 10 k-points) and 16 s (bands at 254 k-points) on 16 vCPUs.", "Together these used 24 vCPU-minutes."]}}